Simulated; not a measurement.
{"formula": "BaC2", "space_group": "I4/mmm", "property": "relaxed structure and ground state", "method": {"name": "vdW-DF2", "program": "VASP 6.6.1", "in_general": "The crystal is relaxed with density functional theory in VASP, a plane-wave PAW code, using vdW-DF2, a nonlocal van der Waals functional, with spin. DFT starts from a learned potential's guess (PET-MAD or PET-OMat) where that lies near the starting structure, and from the starting structure too where the guess goes far. A few collinear magnetic orders are tried wherever a moment survives, and the relaxation keeps the starting symmetry unless such an order lowers it. All this is at 0 K, for perfectly ordered crystals, without zero-point energy, spin–orbit coupling or a Hubbard U. VASP gives the energies, forces and stresses, and our own optimiser moves the atoms and the cell, with the stress corrected for the finite cutoff."}, "values": {"volume_Å3_per_atom": 24.2, "density_g_per_cm3": 3.69, "formation_energy_eV_per_atom": -0.286, "band_gap_eV": 1.83, "least_direct_gap_eV": 2.45, "magnetic_order": "none"}, "structure": {"cell": {"a": 4.458, "c": 7.308}, "sites": [["Ba", "2a", 0, 0, 0], ["C", "4e", 0, 0, 0.4139]], "relaxed_in": "vdW-DF2", "starting_structure": "a calculated one from the Materials Project", "before_relaxation": {"space_group": "I4/mmm", "cell": {"a": 4.407, "c": 7.269}, "sites": [["Ba", "2a", 0, 0, 0], ["C", "4e", 0, 0, 0.413]]}}, "notes_on_the_results": {"notes": ["Relaxed BaC₂: space group I4/mmm, 3 atoms in the primitive cell, 24.20 Å³ per atom, 3.69 g/cm³", "Neighbours: Ba has 10 C (2 at 3.02 and 8 at 3.21 Å). C has 1 C at 1.26 Å and 5 Ba (1 at 3.02 and 4 at 3.21 Å).", "Formation energy: −0.286 eV per atom, from bcc Ba (space group Im-3m) and graphite (space group P6_3/mmc).", "Magnetism: no moments survive from a start with parallel spins.", "Band gap (vdW-DF2): 1.83 eV, indirect, from a point near k = (0.32, 0, 0.58) to the zone-boundary point k = (0.5, 0.5, 0). The least direct gap is 2.45 eV, at a point near k = (0.52, 0.48, 0). Here k is in the reciprocal axes of the conventional cell."]}, "run_times": {"this_calculation": ["VASP, vdW-DF2 single point, 2 runs (3 atoms): 17 s (75 k-points, spin-polarised, light settings) and 20 s (256 k-points) on 16 vCPUs.", "The learned potential PET-OMat, finite-difference Hessian to precondition DFT's relaxation (3 atoms): 12 s on 4 vCPUs (AMD EPYC).", "VASP, vdW-DF2 relaxation (3 atoms, 75 k-points, 5 steps): 53 s on 16 vCPUs (AMD EPYC).", "VASP, vdW-DF2 single point with band energies (3 atoms, 5×5×5 k-mesh, bands at 168 k-points): 42 s on 16 vCPUs (AMD EPYC).", "Together these used 36 vCPU-minutes."]}}